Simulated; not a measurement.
{"formula": "Hf4MnRu3", "space_group": "Pmmm", "property": "magnetic ordering temperature, exchange couplings and magnons", "method": {"name": "r²SCAN linear response, with a classical Monte Carlo", "program": "The DFT code and UppASD 6.0.2"}, "notes": ["The spins are turned slightly, with all the electrons free to relax, and the energy is mapped on E = −Σ J e·e over pairs of unit vectors, so a positive J favours parallel spins.", "The Curie–Weiss temperature is much rougher than an ordering temperature, and can have the wrong sign where couplings compete.", "A coupling's neighbours are the number of such pairs that an atom of its first site has, on average.", "The values leave out spin–orbit coupling."], "caution": "Some of these results are doubtful; see the notes after them.", "values": {"curie_temperature_K": 15, "mean_field_temperature_K": 22, "curie_weiss_temperature_K": 22, "model_keeps_the_order": true, "magnon_bandwidth_meV": 158, "spin_wave_stiffness_meV_Å2": 341, "exchange_stiffness_pJ_per_m": 0.1, "mean_spins_with_what_they_induce_μB": {"Mn": 0.1}, "chief_couplings": [{"pair": "Mn–Mn", "distance_Å": 3.2, "neighbours": 2, "J_meV": 1.06}, {"pair": "Mn–Mn", "distance_Å": 4.55, "neighbours": 2, "J_meV": 0.17}, {"pair": "Mn–Mn", "distance_Å": 5.56, "neighbours": 4, "J_meV": 0.3}, {"pair": "Mn–Mn", "distance_Å": 6.41, "neighbours": 2, "J_meV": 0.42}, {"pair": "Mn–Mn", "distance_Å": 7.86, "neighbours": 4, "J_meV": 0.19}, {"pair": "Mn–Mn", "distance_Å": 9.62, "neighbours": 2, "J_meV": 0.14}, {"pair": "Mn–Mn", "distance_Å": 9.62, "neighbours": 4, "J_meV": 0.01}, {"pair": "Mn–Mn", "distance_Å": 10.64, "neighbours": 4, "J_meV": 0.08}, {"pair": "Mn–Mn", "distance_Å": 10.64, "neighbours": 8, "J_meV": 0.01}]}, "structure": {"cell": {"a": 3.205, "b": 4.549, "c": 9.072}, "sites": [["Hf", "1a", 0, 0, 0], ["Hf", "1c", 0, 0, 0.5], ["Hf", "2r", 0, 0.5, 0.2432], ["Mn", "1f", 0.5, 0.5, 0], ["Ru", "1h", 0.5, 0.5, 0.5], ["Ru", "2s", 0.5, 0, 0.2501]], "relaxed_in": "r²SCAN", "starting_structure": "a calculated one from the Alexandria database"}, "ground_state": {"method": "r²SCAN", "program": "dft", "energy_above_hull_meV_per_atom": 37, "magnetic_order": "ferromagnetic", "kind_of_order_is_decided_in_this_method": false}, "notes_on_the_results": {"notes": ["No d or f shell in it has a moment of over 0.25 μB, so the model takes the atoms with the largest moments for its spins. Such moments needn't act as rigid spins, so its temperatures may be far off.", "In this calculation it is a metal.", "All of one atom's couplings add up to: Mn +5.70 meV. The model fades them out between 12 and 24 Å, and each sum is of the faded ones, though the chief couplings are given whole.", "In the model this order is stable against every small turn, so no spiral, canting or other order lies lower.", "In one direction its order has next to no stiffness, since its layers or chains are hardly coupled or since couplings cancel, and a lone layer or chain of such spins never quite orders. So the Monte Carlo's figure is only an estimate: the temperature at which the order spreads across the finite sample that was simulated, or across one of its layers. Whether and where the real crystal orders would depend on its anisotropy and on quantum fluctuations, which are left out.", "The magnons are from linear spin-wave theory without anisotropy. Their stiffness is the geometric mean of three principal values that run from 100 to 1700 meV Å². The higher magnons would be broadened by the electrons' spin flips. The model holds these small moments at a fixed size, so its magnons may be far off.", "The response is on a k-mesh of 648 points, with a smearing of 0.1 eV.", "Moments this small change their size as they turn, which the model leaves out, so the temperatures may be wrong by a factor of two or more.", "A metal's distant couplings converge slowly. In our test on 142 metals of up to 16 atoms, by the force theorem, a k-mesh 1.5 times as fine, with the couplings faded out by 36 Å, changed the mean-field temperature by a median 1%. It changed those stiffnesses and magnon speeds that we would give as values by a median 3%, and one in ten by over 14%, and it reversed the order's stability against small turns in 9 of the metals.", "The remaining notes are on the crystal's structure and ground state.", "The magnetic order is undecided, since the lowest states are too close to rank with confidence. DFT often gives a metal weak moments that the real one lacks, so this one's may not be real."]}, "run_times": {"this_property": ["r²SCAN single point (8 atoms, 126 k-points, spin-polarised, light settings): 14 s on 4 vCPUs (AMD EPYC).", "r²SCAN single point with exchange couplings (8 atoms, 648 k-points, spin-polarised): 3.6 min on 16 vCPUs (Intel Xeon).", "UppASD, classical Heisenberg Monte Carlo temperature scan with the model's ground state and spin waves (1 spin and 214 couplings per cell, supercells of some thousands of spins): 5.3 min on 2 vCPUs (AMD EPYC).", "Together these used 69 vCPU-minutes."]}}